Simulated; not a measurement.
{"formula": "CeNiAsH2", "space_group": "P6_3/mmc", "property": "band gap", "method": {"name": "HSE06, without phonons or spin–orbit coupling", "program": "dft", "known_error": "In our tests HSE06 closed several narrow gaps, of up to 0.3 eV, and an optical one of 0.75 eV. A zero can also be false where the real crystal has a lower symmetry."}, "notes": ["The run keeps the crystal's symmetry, so it could miss a gap that needs orbitals or charges to order.", "The remaining notes are on the crystal's structure and ground state.", "r²SCAN leaves the 4f electron of trivalent Ce at the Fermi level, which can make an insulator a metal. A partly filled 4f shell has several states in r²SCAN, and a calculation can end in one that is up to 0.1 eV per atom above the lowest.", "r²SCAN can give a metal moments that are too large, or that the real one lacks, and can choose the wrong order."], "caution": "The crystal's structure or ground state is in some doubt; see the notes after the results.", "values": {"band_gap_eV": 0.0}, "structure": {"cell": {"a": 4.135, "c": 8.497}, "sites": [["Ce", "2a", 0, 0, 0], ["Ni", "2c", "1/3", "2/3", 0.25], ["As", "2d", "1/3", "2/3", 0.75], ["H", "4f", "1/3", "2/3", 0.0657]], "relaxed_in": "r²SCAN", "starting_structure": "a calculated one, made by putting other elements into a structure from the Materials Project or the Crystallography Open Database and relaxing it with the learned potential PET-OMat"}, "ground_state": {"method": "r²SCAN", "program": "dft", "energy_above_hull_meV_per_atom": 0, "band_gap_eV": 0.0, "magnetic_order": "antiferromagnetic", "kind_of_order_is_decided_in_this_method": false}, "notes_on_the_results": {"notes": ["The remaining notes are on the crystal's structure and ground state.", "The magnetic order is undecided, since the states that were compared may fill their orbitals differently.", "In its magnetic order, a distortion shifts atoms by up to 0.02 Å, which is averaged out in the structure that is given."]}, "run_times": {"this_property": ["HSE06 single point with band energies, 2 runs (20 atoms, 72 k-points, bands at 15 k-points, spin-polarised): 37 to 74 min each on 16 vCPUs (Intel Xeon).", "PBEsol+U single point, 2 runs (20 atoms, 12 k-points, spin-polarised): 9 to 71 s each on 4 vCPUs (AMD EPYC).", "PBEsol+U search for the lowest filling of the orbitals (20 atoms, 12 k-points, spin-polarised, light settings): 61 s on 4 vCPUs (AMD EPYC).", "Together these used 30 vCPU-hours."]}}